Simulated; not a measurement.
{"formula": "KBr", "space_group": "Fm-3m", "property": "the gap in a hybrid made for molecules, with unscreened exchange at long range", "method": {"name": "a long-range corrected hybrid, starting from the crystal as relaxed in r²SCAN+rVV10", "program": "dft", "settings": {"hybrid": "CAM-B3LYP"}, "run_in": "CAM-B3LYP", "as_run": ["The DFT code calculated the crystal as relaxed in r²SCAN+rVV10, with no atom moved, in CAM-B3LYP, which has 19% exact exchange at short range and 65% at long range, with parameters fitted to molecules."], "in_general": "CAM-B3LYP (Yanai et al., 2004) and LC-ωPBE (Vydrov and Scuseria, 2006) lack a crystal's screening. Spin–orbit coupling and zero-point motion are left out. Allowing for those, in our tests CAM-B3LYP's gaps were 1 to 3 eV too wide in semiconductors and main-group oxides, and LC-ωPBE's 4 to 5, reaching 5 and 7 with partly filled d shells. CAM-B3LYP was within about 1 eV in alkali halides and alkaline-earth fluorides. The DFT code gives the levels and the moments. Our own scripts find the band edges, taking levels between the k-mesh's points from a like hybrid of shorter range."}, "notes": ["The DFT code calculated the crystal as relaxed in r²SCAN+rVV10, with no atom moved, in CAM-B3LYP, which has 19% exact exchange at short range and 65% at long range, with parameters fitted to molecules."], "structure": {"cell": {"a": 6.54}, "sites": [["K", "4a", 0, 0, 0], ["Br", "4b", 0.5, 0.5, 0.5]], "relaxed_in": "r²SCAN+rVV10", "starting_structure": "a measured one from the Crystallography Open Database"}, "values": {"band_gap_by_CAM-B3LYP_in_eV": 8.47}, "notes_on_the_results": {"notes": ["Band gap (CAM-B3LYP): 8.47 eV, direct, at Γ. r²SCAN+rVV10's own gap is 5.05 eV, and direct."]}, "run_times": {"this_calculation": ["CAM-B3LYP single point (2 atoms, 4×4×4 k-mesh): 4 s on 16 vCPUs (Intel Xeon)."]}}